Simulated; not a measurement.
{"formula": "CrCl2F", "space_group": "Immm", "property": "relaxed structure and formation energy", "method": {"name": "r²SCAN+U+rVV10 (U = 1 eV on Cr)", "program": "dft", "known_error": "On oxides and halides with a U in our tests, it missed measured formation enthalpies by 0.03 eV per atom and volumes by 2% on average. Its competing phases and elements may have used any of our builds. Put on one zero, their energies agreed within 0.13 meV per atom in nine of ten, but about one magnetic run in fifty ended in another state."}, "notes": ["A learned potential took the relaxation's first steps, and DFT finished it. No distortion of lower symmetry was looked for, except any that an order of spins or orbitals brings, so the crystal may be unstable against one.", "The hull is built from a list of measured and predicted phases of these elements, in the same method. Most of those were relaxed by a learned potential and then loosely by DFT, which in a few left the potential's cell as it was.", "The energies of the metals with a U, and of O₂, F₂ and Cl₂, each have a shift that is fitted to measured formation enthalpies.", "In our tests on fluorides of Cr and Co, the method favoured the metal's higher valence by about 0.2 eV per metal atom, which bears on the energy above the hull.", "The formation energy is relative to Cr's fitted energy, Cl₂'s fitted energy and F₂'s fitted energy.", "Our list of phases has no other structure of this formula, so none was compared.", "Its gap is called direct or indirect in the zone of the magnetic cell, which is twice as large as the crystal's primitive cell and folds its bands.", "In our tests on five chlorides and bromides, the gap in r²SCAN with a U was up to 1.5 eV too narrow. We have tested no fluoride, whose gap may be several eV too narrow.", "r²SCAN+U+rVV10 can choose the wrong magnetic order, or give one to a crystal that really has none."], "values": {"formation_energy_eV_per_atom": -1.947, "energy_above_hull_meV_per_atom": 20, "band_gap_eV": 2.44, "gap_is_direct": false, "least_direct_gap_eV": 2.65, "density_g_per_cm3": 3.13, "volume_Å3_per_atom": 18.81, "magnetic_order": "antiferromagnetic", "kind_of_order_is_decided_in_this_method": true, "net_moment_μB_per_formula_unit": 0.0, "dimensions_of_bonding": 2, "is_polar": false, "nearest_neighbours_Å": {"Cr–F": 1.91, "Cr–Cl": 2.35}, "neighbours": {"Cr": "2 F at 1.91 Å (180° apart) and 4 Cl at 2.35 Å [CrF₂Cl₄ octahedron]", "Cl": "2 Cr at 2.35 Å (93° apart)", "F": "2 Cr at 1.91 Å (180° apart)"}, "shortest_distances_of_other_pairs_Å": {"Cr–Cr": 3.4}, "lowest_mixture_of_other_formulas": [{"formula": "CrCl3", "space_group": "R-3", "share_of_atoms": 0.667, "formation_energy_eV_per_atom": -1.428, "structure_is_from": "the Materials Project"}, {"formula": "CrF3", "space_group": "R-3c", "share_of_atoms": 0.333, "formation_energy_eV_per_atom": -3.045, "structure_is_from": "the Materials Project"}], "energy_above_that_mixture_meV_per_atom": 20}, "structure": {"cell": {"a": 3.397, "b": 3.817, "c": 11.604}, "sites": [["Cr", "2a", 0, 0, 0], ["Cl", "4j", 0.5, 0, 0.1397], ["F", "2d", 0.5, 0, 0.5]], "relaxed_in": "r²SCAN+U+rVV10 (U = 1 eV on Cr)", "before_relaxation": {"source": "a calculated one from the Alexandria database", "space_group": "Immm", "cell": {"a": 3.456, "b": 3.919, "c": 12.906}, "sites": [["Cr", "2a", 0, 0, 0], ["Cl", "4j", 0.5, 0, 0.1272], ["F", "2d", 0.5, 0, 0.5]]}}, "notes_on_the_results": {"notes": ["Through its 4 Cl and 2 F, Cr shares edges with 2 Cr, and corners with 2 Cr (Cr–F–Cr 180°).", "The strongest bonds, judged by their lengths, form layers, and the shortest contact between those is Cl–Cl at 3.62 Å.", "Occupations of the d shells' natural orbitals, out of 1 for each spin, with U = 1 eV on Cr: Cr, majority 0.99, 0.98 × 2, 0.38, 0.27 and minority 0.27, 0.20, 0.09 × 2, 0.07."]}, "run_times": {"relaxation_and_ground_state": ["The learned potential PET-OMat, first guess at the structure, which DFT may not use (4 atoms): 6 s on 4 vCPUs (Intel Xeon).", "r²SCAN+U+rVV10 single point, 18 runs: from 4 s (4 atoms, 72 k-points, spin-polarised, light settings) to 22 s (16 atoms, 64 k-points, spin-polarised, light settings) on 4 vCPUs, summing to 2.7 min.", "r²SCAN+U+rVV10 relaxation, 6 runs (spin-polarised): from 11 s (4 atoms, 144 k-points, 2 steps) to 14 s (4 atoms, 576 k-points, 2 steps) on 4 vCPUs, summing to 74 s.", "r²SCAN+U+rVV10 single point with band energies, 3 runs (8 atoms, 288 k-points, spin-polarised): from 13 s (bands at 69 k-points) to 32 s (bands at 133 k-points) on 4 vCPUs, summing to 65 s.", "Together these used 20 vCPU-minutes."]}}